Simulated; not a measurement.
{"formula": "Lu5Sn3", "space_group": "P6_3/mcm", "property": "orbital make-up of the electronic states", "method": {"name": "r²SCAN, with Löwdin's projections of the states", "program": "our DFT code", "known_error": "In our tests on 61 crystals, our DFT code and VASP agreed within 0.05 eV on a centre and 1 point on a share nine times in ten, but another choice of orbitals often changes a share by 10 to 60% of itself, and typically moves a centre by 0.1 eV, or by 0.3 for an early metal's d and 0.7 for a metal's p."}, "notes": ["Our DFT code projects the states on free atoms' orbitals, made orthogonal by Löwdin's method, and our own script averages over energy, so counts and shares are approximate.", "A shell's centre is the mean energy of the middle 80% of its filled states, over all its element's atoms, and its marks are the means around their 10% and 90% points. Its count includes its share of the bonds, so a formally empty shell has one too.", "Energies are from the Fermi level, and states are counted down to −12 eV, or −17 for Lu 5d, Sn 5s and Sn 5p. A shell may have gaps between its marks, so its centre is a mean and needn't be a level. Weight in a distant band can pull a mark far out, and the centre too.", "Densities of states are of both spins, and are converged to about 5%, except beside narrow peaks and in dips. Those at the Fermi level are averaged over about 0.1 eV, so beside a steep edge they take in its tail.", "The rest of the states lies in shells that aren't named, such as most elements' outer s, or in no orbital, as between the atoms. Most metals' empty p shells aren't projected on, so their neighbours' counts and shares take in part of that weight.", "The d shell of Lu is wide enough to take in part of the neighbours' states, so its weight in the filled states and at the Fermi level can be too high.", "r²SCAN puts Lu's filled 4f levels too high, so their centre is too shallow.", "These states are calculated without spin–orbit coupling, which would split Lu 4f and Sn 5p."], "structure": {"cell": {"a": 8.717, "c": 6.356}, "sites": [["Lu", "4d", "1/3", "2/3", 0], ["Lu", "6g", 0.2374, 0, 0.25], ["Sn", "6g", 0.6054, 0, 0.25]], "relaxed_in": "r²SCAN", "starting_structure": "a calculated one from the Materials Project"}, "values": {"filled_shells": {"Lu 5d": {"electrons_per_atom": 2.1, "centre_eV": -2.09, "lower_mark_eV": -6.5, "upper_mark_eV": -0.4}, "Lu 4f": {"electrons_per_atom": 14.0, "centre_eV": -5.32, "lower_mark_eV": -5.4, "upper_mark_eV": -5.2}, "Sn 5s": {"electrons_per_atom": 1.3, "centre_eV": -7.83, "lower_mark_eV": -8.9, "upper_mark_eV": -5.2}, "Sn 5p": {"electrons_per_atom": 3.1, "centre_eV": -2.47, "lower_mark_eV": -4.5, "upper_mark_eV": -1.1}}, "states_at_the_fermi_level_per_eV_per_atom": 0.5, "mean_states_per_eV_per_atom_in_ranges_from_the_fermi_level": {"−1.5 to 0 eV": 0.62, "−0.3 to 0 eV": 0.4, "0 to 0.3 eV": 0.48, "0 to 1.5 eV": 0.69}, "shares_at_the_fermi_level_percent": {"Lu 5d": 86, "Sn 5p": 6, "Sn 5s": 1, "the rest": 7}, "states_at_the_fermi_level_per_eV_per_atom_of_its_element": {"Lu 5d": 0.69, "Lu 4f": 0.001, "Sn 5s": 0.009, "Sn 5p": 0.084}}, "ground_state": {"method": "r²SCAN", "program": "our DFT code", "energy_above_hull_meV_per_atom": 0, "magnetic_order": "none"}, "notes_on_the_results": {"notes": ["Within 1.5 eV of the Fermi level the density of states, per eV and atom and averaged over about 0.1 eV, is highest (1.04) at −1.20 eV. It stays above half of that from −2.73 to −0.83 eV, which reaches beyond those 1.5 eV. Within 1.5 eV of the Fermi level it is lowest (0.32) at −0.25 eV."]}, "run_times": {"this_property": ["Our DFT code, r²SCAN single point with density of states (16 atoms, 150 k-points, 891-point k-mesh for the density of states): 56 s on 16 vCPUs (AMD EPYC)."]}}